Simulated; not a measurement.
{"formula": "Mg8In3", "space_group": "C2/m", "property": "relaxed structure and formation energy", "method": {"name": "r²SCAN", "program": "dft", "known_error": "On alloys and other crystals with few anions or none in our tests, it missed measured formation enthalpies by 0.05 eV per atom and volumes by 1.5% on average. Its competing phases and elements may have used any of our builds. Put on one zero, their energies agreed within 0.13 meV per atom in nine of ten, but about one magnetic run in fifty ended in another state."}, "notes": ["A learned potential took the relaxation's first steps, and DFT finished it. No distortion of lower symmetry was looked for, except any that an order of spins or orbitals brings, so the crystal may be unstable against one.", "The hull is built from a list of measured and predicted phases of these elements, in the same method. Most of those were relaxed by a learned potential and then loosely by DFT, which in a few left the potential's cell as it was.", "The states at the Fermi level are averaged over about 0.1 eV.", "A label such as Mg1 counts that element's sites, in the structure's order.", "The formation energy is relative to hcp Mg and tetragonal In."], "caution": "Some of these results are doubtful; see the notes after them.", "structure": {"cell": {"a": 9.96, "b": 4.468, "c": 11.479, "beta": 105.03}, "sites": [["Mg", "4i", 0.1795, 0, 0.2712], ["Mg", "4i", 0.2745, 0, 0.9109], ["Mg", "4i", 0.3663, 0, 0.5461], ["Mg", "4i", 0.4535, 0, 0.1817], ["In", "2a", 0, 0, 0], ["In", "4i", 0.0971, 0, 0.6401]], "relaxed_in": "r²SCAN", "before_relaxation": {"source": "a calculated one from the Alexandria database", "space_group": "C2/m", "cell": {"a": 10.016, "b": 4.491, "c": 11.573, "beta": 103.88}, "sites": [["Mg", "4i", 0.1774, 0, 0.2712], ["Mg", "4i", 0.276, 0, 0.9111], ["Mg", "4i", 0.3659, 0, 0.5449], ["Mg", "4i", 0.4516, 0, 0.1817], ["In", "2a", 0, 0, 0], ["In", "4i", 0.1026, 0, 0.642]]}}, "values": {"formation_energy_eV_per_atom": -0.099, "energy_above_hull_meV_per_atom": 18, "cohesive_energy_eV_per_atom": 2.0, "band_gap_eV": 0.0, "states_at_fermi_level_per_eV_per_atom": 0.37, "unenhanced_sommerfeld_coefficient_mJ_per_K2_per_mol_of_atoms": 0.88, "density_g_per_cm3": 3.63, "volume_Å3_per_atom": 22.42, "magnetic_order": "none", "dimensions_of_bonding": 3, "is_polar": false, "nearest_neighbours_Å": {"Mg–Mg": 3.11, "Mg–In": 3.13}, "neighbours": {"Mg1": "4 In (2 at 3.13, 1 at 3.16 and 1 at 3.18 Å) and 8 Mg at 3.15 to 3.22 Å [cuboctahedron]", "Mg2": "4 In (2 at 3.14, 1 at 3.15 and 1 at 3.16 Å) and 8 Mg (2 at 3.15, 2 at 3.16 and 4 at 3.17 Å) [cuboctahedron]", "Mg3": "7 Mg at 3.11 to 3.22 Å and 5 In (1 at 3.14, 2 at 3.18 and 2 at 3.19 Å) [cuboctahedron]", "Mg4": "8 Mg (2 at 3.15, 3 at 3.16 and 3 at 3.17 Å) and 4 In (2 at 3.16 and 2 at 3.17 Å) [cuboctahedron]", "In1": "12 Mg (4 at 3.14, 4 at 3.16 and 4 at 3.17 Å) [cuboctahedron]", "In2": "11 Mg at 3.13 to 3.19 Å and 1 In at 3.30 Å [cuboctahedron]"}, "lowest_mixture_of_other_formulas": [{"formula": "Mg5In2", "space_group": "Ibam", "share_of_atoms": 0.636, "formation_energy_eV_per_atom": -0.119, "structure_is_from": "the Materials Project"}, {"formula": "Mg3In", "space_group": "Pm-3m", "share_of_atoms": 0.364, "formation_energy_eV_per_atom": -0.111, "structure_is_from": "the Materials Project"}], "energy_above_that_mixture_meV_per_atom": 18}, "notes_on_the_results": {"notes": ["Another structure of this formula, one built by analogy with a form of Ca₈In₃, in space group P-1, lies 2 meV per atom below the crystal, which counts as a tie, and has nearly the same volume.", "No moments survive from a start with parallel spins."]}, "run_times": {"relaxation_and_ground_state": ["The learned potential PET-MAD, first guess at the structure, which DFT may not use (11 atoms): 10 s on 4 vCPUs (AMD EPYC).", "r²SCAN single point, 2 runs (11 atoms): 9 s (144 k-points, light settings) and 13 s (50 k-points, spin-polarised) on 4 vCPUs (AMD EPYC).", "r²SCAN single point, 2 runs (11 atoms): 7 s (384 k-points) and 9 s (144 k-points, spin-polarised, light settings) on 16 vCPUs (AMD EPYC).", "r²SCAN relaxation, 2 runs (11 atoms): 11 s (180 k-points, 5 steps) and 18 s (384 k-points, 6 steps) on 16 vCPUs (AMD EPYC).", "r²SCAN single point with band energies (11 atoms, 200 k-points, bands at 294 k-points): 13 s on 16 vCPUs (AMD EPYC).", "Together these used 18 vCPU-minutes."]}}